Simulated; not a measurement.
{"formula": "EuIrP", "space_group": "P2_13", "property": "Raman spectrum", "method": {"name": "harmonic modes at Γ, from force constants by displacements in r²SCAN", "program": "The DFT code, with our own scripts for the modes and their symmetries", "known_error": "In our tests on 8 metals, half of 23 measured Raman lines were met within 2.1%, but three were 13 to 15% off."}, "notes": ["Only a few kinds of bond are examined in naming a mode's motion, so it may also stretch others.", "The lines' areas aren't calculated.", "Scattering by magnons is left out.", "The k-points can move a metal's low modes far: in our tests a denser mesh raised one by half in one metal, and made a large imaginary one real in another.", "The values leave out spin–orbit coupling.", "The remaining notes are on the crystal's structure and ground state.", "r²SCAN puts Eu's filled 4f levels too high, which narrows the gap of a compound of divalent Eu or closes it, and its volume can be 5% too small. It also binds trivalent Eu too weakly, by about 0.6 eV for each Eu atom beyond its usual error, in our test against measurement.", "r²SCAN can choose the wrong magnetic order in a metal."], "caution": "Some of these results are doubtful; see the notes after them.", "structure": {"cell": {"a": 6.252}, "sites": [["Eu", "4a", 0.1114, 0.1114, 0.1114], ["Ir", "4a", 0.4147, 0.4147, 0.4147], ["P", "4a", 0.8323, 0.8323, 0.8323]], "relaxed_in": "r²SCAN", "starting_structure": "a calculated one from the Materials Project"}, "values": {"lines_allowed_by_symmetry": 14, "strongest_line_cm-1": null, "strongest_line_percent_of_area": null, "strongest_line_efficiency_1e-9_per_cm_per_sr": null, "total_efficiency_1e-9_per_cm_per_sr": null, "lines": [{"frequency_cm-1": 68, "symmetry": "A", "kinetic_energy_and_motion": "Eu 73%, Ir 26%"}, {"frequency_cm-1": 69, "symmetry": "E", "kinetic_energy_and_motion": "Ir 57%, Eu 34%"}, {"frequency_cm-1": 93, "symmetry": "T", "kinetic_energy_and_motion": "Eu 47%, Ir 47%"}, {"frequency_cm-1": 96, "symmetry": "A", "kinetic_energy_and_motion": "Ir 74%, Eu 25%"}, {"frequency_cm-1": 98, "symmetry": "T", "kinetic_energy_and_motion": "Eu 95%"}, {"frequency_cm-1": 100, "symmetry": "E", "kinetic_energy_and_motion": "Eu 66%, Ir 31%"}, {"frequency_cm-1": 101, "symmetry": "T", "kinetic_energy_and_motion": "Eu 80%, Ir 20%"}, {"frequency_cm-1": 114, "symmetry": "T", "kinetic_energy_and_motion": "Ir 67%, Eu 31%"}, {"frequency_cm-1": 146, "symmetry": "T", "kinetic_energy_and_motion": "Ir 92%"}, {"frequency_cm-1": 221, "symmetry": "A", "kinetic_energy_and_motion": "P 98%"}, {"frequency_cm-1": 243, "symmetry": "T", "kinetic_energy_and_motion": "P 93%"}, {"frequency_cm-1": 398, "symmetry": "E", "kinetic_energy_and_motion": "P 88%; stretches Ir–P"}, {"frequency_cm-1": 403, "symmetry": "T", "kinetic_energy_and_motion": "P 89%; stretches Ir–P"}, {"frequency_cm-1": 424, "symmetry": "T", "kinetic_energy_and_motion": "P 98%; stretches Ir–P"}], "optical_modes_by_where_symmetry_allows_them": {"Raman": "3A + 3E", "Raman and infrared": "8T"}}, "ground_state": {"method": "r²SCAN", "program": "dft", "energy_above_hull_meV_per_atom": 0, "magnetic_order": "ferromagnetic", "kind_of_order_is_decided_in_this_method": false}, "notes_on_the_results": {"notes": ["In r²SCAN the crystal has no gap, so any laser would be in resonance.", "A separate calculation of its harmonic spectrum, by frozen waves, found no imaginary mode at its own wavevectors.", "The remaining notes are on the crystal's structure and ground state.", "The magnetic order is undecided, since the lowest states are too close to rank with confidence.", "Spin–orbit coupling takes the ground state's density of states at the Fermi level from 0.80 to 1.07 per eV per atom. So large a change may come from a sharp peak, and is then unreliable."]}, "run_times": {"this_property": ["r²SCAN finite-difference Γ-point phonons with their ground state (12 atoms, 432 k-points, spin-polarised): 19 min on 16 vCPUs (Intel Xeon)."]}}